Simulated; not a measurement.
{"formula": "Sn0.938Rh0.062S", "space_group": "Pnma", "property": "random alloy", "of": {"alloy": "Sn1-xRhxS", "x": 0.062}, "method": {"name": "r²SCAN+rVV10 on a special quasirandom cell of 64 atoms, at 0 K and without the entropy of mixing; the gap is HSE06's without spin–orbit coupling, from that cell's highest filled level to its lowest empty one", "program": "The DFT code, and icet 4.0 for the arrangement", "known_error": "In our one test on a magnet of a 4d or 5d metal HSE06's gap was about 2 eV wider than the measured one, and in 44 magnetic insulators of 3d metals it missed by 0.7 eV on average."}, "notes": ["The gap is that of one small arrangement, whose outermost levels may lie on a few atoms, so it can differ in a larger cell.", "In our tests two codes' mixing energies differed by up to 1.3 meV per atom, which here would be 0.04 eV in the interaction parameter.", "Without a U, r²SCAN's gap in a compound with moments on an open d shell can be several times too narrow, or missing.", "HSE06 can hold up the moments of an open d shell, and open a false gap in a compound that is really a metal, or make a real gap far too wide.", "Spin–orbit coupling is left out, though it is strong on Rh, and can change or remove the moments, and with them the order and any gap.", "The cell holds only 2 Rh atoms, so it is a rough stand-in for a random alloy.", "The distances are means over each shared site's 3 nearest atoms in the structure that is given, and leave out any bond that the cell has formed since."], "caution": "Some of these results are doubtful; see the notes after them.", "structure": {"cell": {"a": 10.716, "b": 3.88, "c": 4.585}, "sites": [[{"Sn": 0.938, "Rh": 0.062}, "4c", 0.111, 0.25, 0.1435], ["S", "4c", 0.349, 0.25, 0.0093]], "relaxed_in": "r²SCAN+rVV10", "starting_structure": "one between the relaxed SnS and RhS, both begun in the structure of SnS, which is a measured one from the Crystallography Open Database"}, "values": {"band_gap_eV": 0.73, "mixing_energy_meV_per_atom": 39.2, "interaction_parameter_eV_per_shared_site": 1.337, "formation_energy_eV_per_atom": -0.478, "net_spin_moment_μB_per_atom": 0.03, "mean_sizes_of_spin_moments_in_atomic_spheres_μB": {"Rh": 0.51}, "density_g_per_cm3": 5.22, "volume_Å3_per_atom": 23.83, "volume_above_vegards_law_percent": -0.6, "mean_lengths_of_the_given_structures_bonds_Å": {"Sn–S": 2.63, "Rh–S": 2.46}}, "ground_state": {"method": "r²SCAN+rVV10", "program": "dft", "energy_above_hull_meV_per_atom": 61}, "notes_on_the_results": {"notes": ["The cell didn't keep the structure that is given, since its layers have bonded to each other (one Rh–S contact between them has closed from 3.23 to 2.38 Å), so its values are those of a distorted form.", "RhS keeps this space group, but differs much from SnS in its atoms' places or its cell's shape, and the mixing energy and Vegard's law are taken from that form.", "Among measured and predicted phases the hull is of SnS (Pnma), Sn2S3 (Pnma) and Rh2Sn3S3 (R-3), and lies 22 meV per atom below those end members.", "Neither end member was found to have moments, and the cell was started with parallel spins on Rh. Another cell, which was started without spin, gave a mixing energy of 41.9 meV per atom, at x = 0.0625. No other start was tried, so a lower state may exist.", "The structure is the supercell's average, in SnS's symmetry, and the atoms lie up to 0.86 Å from its sites. A learned potential took the relaxation's first steps, and DFT finished it.", "The formation energy is relative to grey Sn, fcc Rh and orthorhombic S₈."]}, "run_times": {"this_property": ["r²SCAN+rVV10 single point, 2 runs (8 atoms): 5 s (32 k-points) and 6 s (50 k-points, spin-polarised) on 4 vCPUs.", "r²SCAN+rVV10 relaxation, 2 runs (8 atoms, 9 steps): 12 s (50 k-points) and 20 s (210 k-points) on 4 vCPUs.", "r²SCAN+rVV10 single point with band energies, 4 runs (8 atoms, 50 k-points): from 5 s (bands at 25 k-points) to 9 s (bands at 91 k-points) on 4 vCPUs (AMD EPYC), summing to 25 s.", "r²SCAN+rVV10+SOC single point with band energies (8 atoms, 32 k-points, bands at 15 k-points): 31 s on 4 vCPUs (AMD EPYC 7R43).", "The learned potential PET-MAD, first guess at the structure, which DFT may not use (8 atoms): 11 s on 4 vCPUs (AMD EPYC).", "r²SCAN+rVV10 single point, 6 runs (8 atoms): from 3 s (252 k-points, light settings) to 8 s (50 k-points, spin-polarised) on 4 vCPUs (AMD EPYC), summing to 36 s.", "r²SCAN+rVV10 single point, 2 runs (64 atoms, 80 k-points): 95 s and 11 min (spin-polarised) on 16 vCPUs.", "r²SCAN+rVV10 relaxation, 7 runs: from 5 s (8 atoms, 320 k-points, 6 steps) to 9.0 min (64 atoms, 36 k-points, spin-polarised, 6 steps) on 16 vCPUs, summing to 12 min.", "r²SCAN+rVV10 relaxation (8 atoms, 120 k-points, 4 steps): 6 s on 4 vCPUs (AMD EPYC).", "r²SCAN+rVV10 single point with band energies, 4 runs: from 9 s (8 atoms, 360 k-points, bands at 293 k-points) to 9.0 min (64 atoms, 80 k-points, bands at 36 k-points, spin-polarised) on 16 vCPUs, summing to 22 min.", "The learned potential PET-OMat, relaxations of the shaken end members, with the choice of their supercell (64 atoms): 34 s on 4 vCPUs (AMD EPYC).", "icet and the learned potential PET-OMat, search for a special quasirandom structure, and its relaxation to start DFT from (64 atoms): 58 s on 4 vCPUs (AMD EPYC).", "r²SCAN+rVV10 relaxation, unconverged, 3 runs (64 atoms, 36 k-points, 6 steps): from 4.6 min to 7.7 min (spin-polarised) on 16 vCPUs, summing to 19 min.", "HSE06 single point with band energies, 2 runs (64 atoms, 8 k-points, bands at 2 k-points, spin-polarised): 4.9 to 8.8 min each on 32 vCPUs.", "PBEsol+U single point, 2 runs (64 atoms, 2 k-points, spin-polarised): 20 s each on 4 vCPUs (AMD EPYC).", "PBEsol+U search for the lowest filling of the orbitals (64 atoms, 2 k-points, spin-polarised, light settings): 72 s on 4 vCPUs (AMD EPYC).", "Together these used 25 vCPU-hours.", "Of these, the runs added for a random alloy's supercell (methods run: r²SCAN+rVV10, a learned potential, HSE06, PBEsol+U) used 25 vCPU-hours.", "A calculation may also rest on runs that weren't added for it.", "Its runs, timed or not, include those on its pure end members."]}}